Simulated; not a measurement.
{"formula": "Ag2As2Se5", "space_group": "C2/m", "property": "band gap", "method": {"name": "HSE06, without phonons or spin–orbit coupling", "program": "dft", "known_error": "In our tests HSE06 closed several narrow gaps, of up to 0.3 eV, and an optical one of 0.75 eV. A zero can also be false where the real crystal has a lower symmetry."}, "notes": ["The calculation keeps the crystal's symmetry, so it could miss a gap that needs orbitals or charges to order, or atoms to pair."], "values": {"band_gap_eV": 0.0}, "structure": {"cell": {"a": 19.225, "b": 3.589, "c": 6.806, "beta": 102.89}, "sites": [["Ag", "4i", 0.4047, 0, 0.0417], ["As", "4i", 0.1025, 0, 0.5066], ["Se", "2a", 0, 0, 0], ["Se", "4i", 0.1745, 0, 0.8437], ["Se", "4i", 0.3319, 0, 0.6194]], "relaxed_in": "r²SCAN+rVV10", "starting_structure": "a calculated one from the Alexandria database"}, "ground_state": {"method": "r²SCAN+rVV10", "program": "dft", "energy_above_hull_meV_per_atom": 96, "band_gap_eV": 0.0, "magnetic_order": "none"}, "run_times": {"this_property": ["HSE06 single point with band energies (9 atoms, 80 k-points, bands at 9 k-points): 37 s on 16 vCPUs (AMD EPYC).", "HSE06 single point (9 atoms, 80 k-points): 28 s on 16 vCPUs (AMD EPYC).", "Together these used 17 vCPU-minutes."]}}